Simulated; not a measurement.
{"series": "Guests in NbSi₂, on the Si site", "what_changes": "the guest", "about": "These values are gathered from the members' own records, and the series may have further members that aren't given here. A pair of members is compared in the methods that have both. The methods disagree on it if two put it in opposite orders, each by more than any stated margin, and it's otherwise too close to tell if one is within that margin. Signs are counted likewise. A percentage is null where the mean size is within the margin. Agreement between methods doesn't show that they're right.", "quantities": [{"quantity": "the solution energy from the guest's element, with the replaced atom going to its own pure element, in eV", "methods_and_checks": ["Calculated in the DFT code at 0 K, at r²SCAN's structures, which began from a learned potential's search. The other methods are single points. These solution energies haven't been checked against measurements."], "members": [{"member": "Li", "r²SCAN": 1.17, "PBEsol": 1.42, "RPBE": 1.11, "optB86b-vdW": 1.13}, {"member": "Be", "r²SCAN": 0.77, "PBEsol": 0.97, "RPBE": 0.71, "optB86b-vdW": 0.77}, {"member": "Na", "r²SCAN": 3.19, "PBEsol": 3.54, "RPBE": 3.29, "optB86b-vdW": 3.12}, {"member": "Mg", "r²SCAN": 1.37, "PBEsol": 1.64, "RPBE": 1.38, "optB86b-vdW": 1.33}, {"member": "Al", "r²SCAN": 0.16, "PBEsol": 0.42, "RPBE": 0.2, "optB86b-vdW": 0.21}, {"member": "K", "r²SCAN": 6.34, "PBEsol": 6.38, "RPBE": 6.46, "optB86b-vdW": 5.89}, {"member": "Ca", "r²SCAN": 3.36, "PBEsol": 3.47, "RPBE": 3.39, "optB86b-vdW": 3.01}, {"member": "Sc", "r²SCAN": 1.25, "PBEsol": 1.49, "RPBE": 1.32, "optB86b-vdW": 1.16}, {"member": "Ti", "r²SCAN": 0.94, "PBEsol": 1.2, "RPBE": 0.98, "optB86b-vdW": 0.95}, {"member": "V", "r²SCAN": 1.5, "PBEsol": 1.77, "RPBE": 1.47, "optB86b-vdW": 1.53}, {"member": "Cr", "r²SCAN": 1.86, "PBEsol": 2.33, "RPBE": 1.86, "optB86b-vdW": 2.04}, {"member": "Mn", "r²SCAN": 1.11, "PBEsol": 1.77, "RPBE": 1.26, "optB86b-vdW": 1.46}, {"member": "Fe", "r²SCAN": 1.48, "PBEsol": 1.76, "RPBE": 1.41, "optB86b-vdW": 1.53}, {"member": "Co", "r²SCAN": 1.44, "PBEsol": 1.59, "RPBE": 1.33, "optB86b-vdW": 1.39}, {"member": "Ni", "r²SCAN": 1.0, "PBEsol": 1.08, "RPBE": 0.83, "optB86b-vdW": 0.87}, {"member": "Cu", "r²SCAN": 1.16, "PBEsol": 1.31, "RPBE": 1.08, "optB86b-vdW": 1.11}, {"member": "Zn", "r²SCAN": 0.83, "PBEsol": 1.03, "RPBE": 0.87, "optB86b-vdW": 0.83}, {"member": "Ga", "r²SCAN": 0.36, "PBEsol": 0.52, "RPBE": 0.45, "optB86b-vdW": 0.4}, {"member": "Ge", "r²SCAN": 0.42, "PBEsol": 0.42, "RPBE": 0.44, "optB86b-vdW": 0.35}, {"member": "Y", "r²SCAN": 2.86, "PBEsol": 2.97, "RPBE": 2.79, "optB86b-vdW": 2.58}, {"member": "Zr", "r²SCAN": 1.86, "PBEsol": 2.05, "RPBE": 1.81, "optB86b-vdW": 1.75}, {"member": "Mo", "r²SCAN": 2.49, "PBEsol": 2.62, "RPBE": 2.34, "optB86b-vdW": 2.38}, {"member": "Ru", "r²SCAN": 1.91, "PBEsol": 2.06, "RPBE": 1.75, "optB86b-vdW": 1.84}, {"member": "Rh", "r²SCAN": 1.16, "PBEsol": 1.3, "RPBE": 1.03, "optB86b-vdW": 1.09}, {"member": "Pd", "r²SCAN": 1.13, "PBEsol": 1.18, "RPBE": 1.01, "optB86b-vdW": 1.0}, {"member": "Ag", "r²SCAN": 2.25, "PBEsol": 2.23, "RPBE": 2.14, "optB86b-vdW": 2.05}, {"member": "Cd", "r²SCAN": 2.18, "PBEsol": 2.26, "RPBE": 2.22, "optB86b-vdW": 2.06}, {"member": "In", "r²SCAN": 1.75, "PBEsol": 1.92, "RPBE": 1.93, "optB86b-vdW": 1.77}, {"member": "Sn", "r²SCAN": 1.45, "PBEsol": 1.57, "RPBE": 1.54, "optB86b-vdW": 1.45}, {"member": "Sb", "r²SCAN": 1.51, "PBEsol": 1.51, "RPBE": 1.55, "optB86b-vdW": 1.45}, {"member": "La", "r²SCAN": 4.48, "PBEsol": 4.39, "RPBE": 4.29, "optB86b-vdW": 4.06}, {"member": "Hf", "r²SCAN": 1.64, "PBEsol": 1.87, "RPBE": 1.67, "optB86b-vdW": 1.59}, {"member": "Ta", "r²SCAN": 1.98, "PBEsol": 2.2, "RPBE": 1.93, "optB86b-vdW": 1.96}, {"member": "W", "r²SCAN": 2.74, "PBEsol": 2.84, "RPBE": 2.57, "optB86b-vdW": 2.61}, {"member": "Re", "r²SCAN": 2.57, "PBEsol": 2.69, "RPBE": 2.41, "optB86b-vdW": 2.47}, {"member": "Os", "r²SCAN": 2.34, "PBEsol": 2.48, "RPBE": 2.17, "optB86b-vdW": 2.24}, {"member": "Ir", "r²SCAN": 1.37, "PBEsol": 1.53, "RPBE": 1.24, "optB86b-vdW": 1.31}, {"member": "Pt", "r²SCAN": 0.84, "PBEsol": 0.97, "RPBE": 0.75, "optB86b-vdW": 0.78}, {"member": "Au", "r²SCAN": 1.75, "PBEsol": 1.75, "RPBE": 1.63, "optB86b-vdW": 1.58}, {"member": "Bi", "r²SCAN": 2.98, "PBEsol": 2.9, "RPBE": 2.97, "optB86b-vdW": 2.79}], "agreement": {"margin": 0.05, "all methods": {"on_each_member's_sign": {"agree": 40, "disagree": 0}, "on_each_pair's_order": {"agree": 710, "disagree": 29, "too_close_to_tell": 41}}, "PBEsol against r²SCAN": {"on_each_member's_sign": {"agree": 40, "disagree": 0}, "on_each_pair's_order": {"agree": 722, "disagree": 19, "too_close_to_tell": 39}, "mean_difference": 0.161, "mean_absolute_difference_as_percent_of_the_mean_size": 9.4, "mean_absolute_difference_in_changes_between_members_as_percent_of_their_mean_size": 12.5}, "RPBE against r²SCAN": {"on_each_member's_sign": {"agree": 40, "disagree": 0}, "on_each_pair's_order": {"agree": 737, "disagree": 7, "too_close_to_tell": 36}, "mean_difference": -0.0342, "mean_absolute_difference_as_percent_of_the_mean_size": 4.9, "mean_absolute_difference_in_changes_between_members_as_percent_of_their_mean_size": 9.8}, "optB86b-vdW against r²SCAN": {"on_each_member's_sign": {"agree": 40, "disagree": 0}, "on_each_pair's_order": {"agree": 733, "disagree": 8, "too_close_to_tell": 39}, "mean_difference": -0.0765, "mean_absolute_difference_as_percent_of_the_mean_size": 6.2, "mean_absolute_difference_in_changes_between_members_as_percent_of_their_mean_size": 12.3}}}, {"quantity": "the migration barrier of the guest and a vacancy as a pair, along the easiest direction, in eV", "methods_and_checks": ["Calculated in the DFT code at 0 K, at r²SCAN's structures, which began from a learned potential's search. The other methods are single points. In compounds, activation energies were on average 51% off the measured ones, and 9 of 10 were too high. That misses our mark for the values."], "members": [{"member": "Li", "r²SCAN": 0.85, "PBEsol": 0.8, "RPBE": 0.74, "optB86b-vdW": 0.66}, {"member": "Be", "r²SCAN": 0.88, "PBEsol": 0.89, "RPBE": 0.83, "optB86b-vdW": 0.81}, {"member": "Na", "r²SCAN": 1.53, "PBEsol": 1.47, "RPBE": 1.4, "optB86b-vdW": 1.35}, {"member": "Mg", "r²SCAN": 0.98, "PBEsol": 0.95, "RPBE": 0.89, "optB86b-vdW": 0.87}, {"member": "Al", "r²SCAN": 0.84, "PBEsol": 0.83, "RPBE": 0.76, "optB86b-vdW": 0.74}, {"member": "Si (the host's own)", "r²SCAN": 0.65, "PBEsol": 0.68, "RPBE": 0.64, "optB86b-vdW": 0.65}, {"member": "K", "r²SCAN": 2.27, "PBEsol": 2.34, "RPBE": 2.18, "optB86b-vdW": 2.21}, {"member": "Ca", "r²SCAN": 1.88, "PBEsol": 1.94, "RPBE": 1.8, "optB86b-vdW": 1.8}, {"member": "Co", "r²SCAN": 0.84, "PBEsol": 0.81, "RPBE": 0.78, "optB86b-vdW": 0.72}, {"member": "Ni", "r²SCAN": 0.78, "PBEsol": 0.76, "RPBE": 0.7, "optB86b-vdW": 0.71}, {"member": "Cu", "r²SCAN": 0.78, "PBEsol": 0.82, "RPBE": 0.72, "optB86b-vdW": 0.76}, {"member": "Zn", "r²SCAN": 0.84, "PBEsol": 0.81, "RPBE": 0.77, "optB86b-vdW": 0.75}, {"member": "Ga", "r²SCAN": 0.74, "PBEsol": 0.77, "RPBE": 0.74, "optB86b-vdW": 0.73}, {"member": "Ge", "r²SCAN": 0.82, "PBEsol": 0.84, "RPBE": 0.81, "optB86b-vdW": 0.81}, {"member": "Rh", "r²SCAN": 1.25, "PBEsol": 1.09, "RPBE": 1.06, "optB86b-vdW": 1.01}, {"member": "Pd", "r²SCAN": 1.07, "PBEsol": 0.92, "RPBE": 0.9, "optB86b-vdW": 0.84}, {"member": "Ag", "r²SCAN": 1.01, "PBEsol": 0.91, "RPBE": 0.89, "optB86b-vdW": 0.85}, {"member": "Cd", "r²SCAN": 0.97, "PBEsol": 0.96, "RPBE": 0.91, "optB86b-vdW": 0.88}, {"member": "In", "r²SCAN": 0.95, "PBEsol": 0.97, "RPBE": 0.91, "optB86b-vdW": 0.9}, {"member": "Sn", "r²SCAN": 1.01, "PBEsol": 1.0, "RPBE": 0.95, "optB86b-vdW": 0.9}, {"member": "Sb", "r²SCAN": 1.19, "PBEsol": 1.21, "RPBE": 1.14, "optB86b-vdW": 1.1}, {"member": "La", "r²SCAN": 2.49, "PBEsol": 2.45, "RPBE": 2.45, "optB86b-vdW": 2.42}, {"member": "Ir", "r²SCAN": 1.25, "PBEsol": 1.07, "RPBE": 1.03, "optB86b-vdW": 1.0}, {"member": "Pt", "r²SCAN": 1.09, "PBEsol": 0.91, "RPBE": 0.88, "optB86b-vdW": 0.84}, {"member": "Au", "r²SCAN": 0.93, "PBEsol": 0.86, "RPBE": 0.83, "optB86b-vdW": 0.8}, {"member": "Bi", "r²SCAN": 1.3, "PBEsol": 1.35, "RPBE": 1.27, "optB86b-vdW": 1.27}], "agreement": {"margin": 0.05, "all methods": {"on_each_member's_sign": {"agree": 26, "disagree": 0}, "on_each_pair's_order": {"agree": 247, "disagree": 9, "too_close_to_tell": 69}}, "PBEsol against r²SCAN": {"on_each_member's_sign": {"agree": 26, "disagree": 0}, "on_each_pair's_order": {"agree": 255, "disagree": 6, "too_close_to_tell": 64}, "mean_difference": -0.03, "mean_absolute_difference_as_percent_of_the_mean_size": 5.1, "mean_absolute_difference_in_changes_between_members_as_percent_of_their_mean_size": 18.0}, "RPBE against r²SCAN": {"on_each_member's_sign": {"agree": 26, "disagree": 0}, "on_each_pair's_order": {"agree": 263, "disagree": 3, "too_close_to_tell": 59}, "mean_difference": -0.085, "mean_absolute_difference_as_percent_of_the_mean_size": 7.6, "mean_absolute_difference_in_changes_between_members_as_percent_of_their_mean_size": 14.5}, "optB86b-vdW against r²SCAN": {"on_each_member's_sign": {"agree": 26, "disagree": 0}, "on_each_pair's_order": {"agree": 249, "disagree": 8, "too_close_to_tell": 68}, "mean_difference": -0.108, "mean_absolute_difference_as_percent_of_the_mean_size": 9.6, "mean_absolute_difference_in_changes_between_members_as_percent_of_their_mean_size": 19.3}}}, {"quantity": "the activation energy at a fixed concentration of vacancies, in eV", "methods_and_checks": ["Calculated in the DFT code at 0 K, at r²SCAN's structures, which began from a learned potential's search. The other methods are single points. In compounds, activation energies were on average 51% off the measured ones, and 9 of 10 were too high. That misses our mark for the values."], "members": [{"member": "Li", "r²SCAN": 0.74, "PBEsol": 0.76, "RPBE": 0.69, "optB86b-vdW": 0.66}, {"member": "Be", "r²SCAN": 0.95, "PBEsol": 0.96, "RPBE": 0.91, "optB86b-vdW": 0.88}, {"member": "Na", "r²SCAN": 0.76, "PBEsol": 0.77, "RPBE": 0.71, "optB86b-vdW": 0.73}, {"member": "Mg", "r²SCAN": 0.82, "PBEsol": 0.79, "RPBE": 0.74, "optB86b-vdW": 0.73}, {"member": "Al", "r²SCAN": 0.86, "PBEsol": 0.82, "RPBE": 0.76, "optB86b-vdW": 0.75}, {"member": "K", "r²SCAN": 0.09, "PBEsol": 0.3, "RPBE": 0.23, "optB86b-vdW": 0.29}, {"member": "Ca", "r²SCAN": 0.4, "PBEsol": 0.47, "RPBE": 0.44, "optB86b-vdW": 0.46}, {"member": "Co", "r²SCAN": 0.57, "PBEsol": 0.59, "RPBE": 0.52, "optB86b-vdW": 0.5}, {"member": "Ni", "r²SCAN": 0.73, "PBEsol": 0.85, "RPBE": 0.72, "optB86b-vdW": 0.79}, {"member": "Cu", "r²SCAN": 0.85, "PBEsol": 0.92, "RPBE": 0.8, "optB86b-vdW": 0.87}, {"member": "Zn", "r²SCAN": 0.83, "PBEsol": 0.82, "RPBE": 0.76, "optB86b-vdW": 0.76}, {"member": "Ga", "r²SCAN": 0.7, "PBEsol": 0.72, "RPBE": 0.69, "optB86b-vdW": 0.7}, {"member": "Ge", "r²SCAN": 0.65, "PBEsol": 0.67, "RPBE": 0.64, "optB86b-vdW": 0.65}, {"member": "Rh", "r²SCAN": 0.48, "PBEsol": 0.52, "RPBE": 0.46, "optB86b-vdW": 0.45}, {"member": "Pd", "r²SCAN": 0.64, "PBEsol": 0.65, "RPBE": 0.59, "optB86b-vdW": 0.58}, {"member": "Ag", "r²SCAN": 0.74, "PBEsol": 0.74, "RPBE": 0.67, "optB86b-vdW": 0.68}, {"member": "Cd", "r²SCAN": 0.72, "PBEsol": 0.74, "RPBE": 0.67, "optB86b-vdW": 0.69}, {"member": "In", "r²SCAN": 0.68, "PBEsol": 0.7, "RPBE": 0.63, "optB86b-vdW": 0.64}, {"member": "Sn", "r²SCAN": 0.6, "PBEsol": 0.59, "RPBE": 0.54, "optB86b-vdW": 0.5}, {"member": "Sb", "r²SCAN": 0.52, "PBEsol": 0.56, "RPBE": 0.51, "optB86b-vdW": 0.47}, {"member": "La", "r²SCAN": -0.28, "PBEsol": -0.2, "RPBE": -0.15, "optB86b-vdW": -0.17}, {"member": "Ir", "r²SCAN": 0.39, "PBEsol": 0.44, "RPBE": 0.38, "optB86b-vdW": 0.38}, {"member": "Pt", "r²SCAN": 0.56, "PBEsol": 0.59, "RPBE": 0.53, "optB86b-vdW": 0.52}, {"member": "Au", "r²SCAN": 0.66, "PBEsol": 0.68, "RPBE": 0.61, "optB86b-vdW": 0.62}, {"member": "Bi", "r²SCAN": 0.38, "PBEsol": 0.45, "RPBE": 0.38, "optB86b-vdW": 0.4}], "agreement": {"margin": 0.05, "all methods": {"on_each_member's_sign": {"agree": 25, "disagree": 0}, "on_each_pair's_order": {"agree": 231, "disagree": 1, "too_close_to_tell": 68}}, "PBEsol against r²SCAN": {"on_each_member's_sign": {"agree": 25, "disagree": 0}, "on_each_pair's_order": {"agree": 244, "disagree": 1, "too_close_to_tell": 55}, "mean_difference": 0.0344, "mean_absolute_difference_as_percent_of_the_mean_size": 6.7, "mean_absolute_difference_in_changes_between_members_as_percent_of_their_mean_size": 19.1}, "RPBE against r²SCAN": {"on_each_member's_sign": {"agree": 25, "disagree": 0}, "on_each_pair's_order": {"agree": 243, "disagree": 0, "too_close_to_tell": 57}, "mean_difference": -0.0244, "mean_absolute_difference_as_percent_of_the_mean_size": 7.9, "mean_absolute_difference_in_changes_between_members_as_percent_of_their_mean_size": 20.6}, "optB86b-vdW against r²SCAN": {"on_each_member's_sign": {"agree": 25, "disagree": 0}, "on_each_pair's_order": {"agree": 232, "disagree": 1, "too_close_to_tell": 67}, "mean_difference": -0.0204, "mean_absolute_difference_as_percent_of_the_mean_size": 9.3, "mean_absolute_difference_in_changes_between_members_as_percent_of_their_mean_size": 27.5}}}, {"quantity": "the binding energy of the lowest pair of the guest and a vacancy, positive where they attract, in eV", "methods_and_checks": ["Calculated in the DFT code at 0 K, at r²SCAN's structures, which began from a learned potential's search. The other methods are single points. In compounds, activation energies were on average 51% off the measured ones, and 9 of 10 were too high. That misses our mark for the values."], "members": [{"member": "Li", "r²SCAN": 0.11, "PBEsol": 0.04, "RPBE": 0.05, "optB86b-vdW": 0.01}, {"member": "Be", "r²SCAN": -0.07, "PBEsol": -0.07, "RPBE": -0.07, "optB86b-vdW": -0.08}, {"member": "Na", "r²SCAN": 0.77, "PBEsol": 0.7, "RPBE": 0.69, "optB86b-vdW": 0.63}, {"member": "Mg", "r²SCAN": 0.16, "PBEsol": 0.16, "RPBE": 0.15, "optB86b-vdW": 0.13}, {"member": "Al", "r²SCAN": -0.02, "PBEsol": 0.01, "RPBE": -0.01, "optB86b-vdW": -0.01}, {"member": "K", "r²SCAN": 2.18, "PBEsol": 2.03, "RPBE": 1.95, "optB86b-vdW": 1.92}, {"member": "Ca", "r²SCAN": 1.48, "PBEsol": 1.46, "RPBE": 1.36, "optB86b-vdW": 1.34}, {"member": "Co", "r²SCAN": 0.27, "PBEsol": 0.22, "RPBE": 0.26, "optB86b-vdW": 0.22}, {"member": "Ni", "r²SCAN": 0.06, "PBEsol": -0.09, "RPBE": -0.02, "optB86b-vdW": -0.08}, {"member": "Cu", "r²SCAN": -0.07, "PBEsol": -0.1, "RPBE": -0.08, "optB86b-vdW": -0.1}, {"member": "Zn", "r²SCAN": 0.02, "PBEsol": -0.01, "RPBE": 0.02, "optB86b-vdW": -0.01}, {"member": "Ga", "r²SCAN": 0.04, "PBEsol": 0.04, "RPBE": 0.05, "optB86b-vdW": 0.03}, {"member": "Ge", "r²SCAN": 0.17, "PBEsol": 0.17, "RPBE": 0.17, "optB86b-vdW": 0.16}, {"member": "Rh", "r²SCAN": 0.77, "PBEsol": 0.57, "RPBE": 0.6, "optB86b-vdW": 0.56}, {"member": "Pd", "r²SCAN": 0.44, "PBEsol": 0.26, "RPBE": 0.32, "optB86b-vdW": 0.26}, {"member": "Ag", "r²SCAN": 0.27, "PBEsol": 0.17, "RPBE": 0.22, "optB86b-vdW": 0.17}, {"member": "Cd", "r²SCAN": 0.25, "PBEsol": 0.21, "RPBE": 0.24, "optB86b-vdW": 0.2}, {"member": "In", "r²SCAN": 0.27, "PBEsol": 0.27, "RPBE": 0.28, "optB86b-vdW": 0.25}, {"member": "Sn", "r²SCAN": 0.41, "PBEsol": 0.41, "RPBE": 0.41, "optB86b-vdW": 0.4}, {"member": "Sb", "r²SCAN": 0.67, "PBEsol": 0.65, "RPBE": 0.64, "optB86b-vdW": 0.63}, {"member": "La", "r²SCAN": 2.77, "PBEsol": 2.65, "RPBE": 2.59, "optB86b-vdW": 2.58}, {"member": "Ir", "r²SCAN": 0.86, "PBEsol": 0.63, "RPBE": 0.65, "optB86b-vdW": 0.62}, {"member": "Pt", "r²SCAN": 0.52, "PBEsol": 0.32, "RPBE": 0.36, "optB86b-vdW": 0.32}, {"member": "Au", "r²SCAN": 0.27, "PBEsol": 0.17, "RPBE": 0.21, "optB86b-vdW": 0.18}, {"member": "Bi", "r²SCAN": 0.93, "PBEsol": 0.9, "RPBE": 0.89, "optB86b-vdW": 0.88}], "agreement": {"margin": 0.05, "all methods": {"on_each_member's_sign": {"agree": 20, "disagree": 1, "too_close_to_tell": 4}, "on_each_pair's_order": {"agree": 253, "disagree": 4, "too_close_to_tell": 43}}, "PBEsol against r²SCAN": {"on_each_member's_sign": {"agree": 20, "disagree": 1, "too_close_to_tell": 4}, "on_each_pair's_order": {"agree": 255, "disagree": 4, "too_close_to_tell": 41}, "mean_difference": -0.0704, "mean_absolute_difference_as_percent_of_the_mean_size": 13.1, "mean_absolute_difference_in_changes_between_members_as_percent_of_their_mean_size": 12.6}, "RPBE against r²SCAN": {"on_each_member's_sign": {"agree": 20, "disagree": 0, "too_close_to_tell": 5}, "on_each_pair's_order": {"agree": 264, "disagree": 0, "too_close_to_tell": 36}, "mean_difference": -0.064, "mean_absolute_difference_as_percent_of_the_mean_size": 12.0, "mean_absolute_difference_in_changes_between_members_as_percent_of_their_mean_size": 12.2}, "optB86b-vdW against r²SCAN": {"on_each_member's_sign": {"agree": 20, "disagree": 1, "too_close_to_tell": 4}, "on_each_pair's_order": {"agree": 259, "disagree": 3, "too_close_to_tell": 38}, "mean_difference": -0.0928, "mean_absolute_difference_as_percent_of_the_mean_size": 16.9, "mean_absolute_difference_in_changes_between_members_as_percent_of_their_mean_size": 13.7}}}]}